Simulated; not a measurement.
{"formula": "CaMn2Bi2", "space_group": "P2_1/m", "property": "magnetic ordering temperature, exchange couplings and magnons", "method": {"name": "r²SCAN linear response, with a classical Monte Carlo", "program": "The DFT code and UppASD 6.0.2"}, "notes": ["The spins are turned slightly, with all the electrons free to relax, and the energy is mapped on E = −Σ J e·e over pairs of unit vectors, so a positive J favours parallel spins.", "The Curie–Weiss temperature is much rougher than an ordering temperature, and can have the wrong sign where couplings compete.", "A coupling's neighbours are the number of such pairs that an atom of its first site has, on average.", "With the same couplings, quantum spins S would have mean-field and Curie–Weiss temperatures (S + 1)/S times as large as these classical ones.", "An element's sites are numbered as they come in the structure.", "The values leave out spin–orbit coupling.", "The remaining notes are on the crystal's structure and ground state.", "Without spin–orbit coupling, the gap in r²SCAN of a compound of Pb, Bi or Po can be far wider than the real one, as it is in PbTe and Bi₂Te₃.", "With spin–orbit coupling a gap in r²SCAN is usually too narrow, so it needn't be nearer the real one than the gap without.", "r²SCAN can choose the wrong magnetic order, or give one to a crystal that really has none."], "caution": "Some of these results are doubtful; see the notes after them.", "values": {"neel_temperature_K": 119, "mean_field_temperature_K": 434, "curie_weiss_temperature_K": -999, "model_keeps_the_order": true, "magnon_bandwidth_meV": 50, "mean_spins_with_what_they_induce_μB": {"Mn1": 4.7, "Mn2": 4.55}, "chief_couplings": [{"pair": "Mn1–Mn2", "distance_Å": 3.07, "neighbours": 2, "spins": "opposed", "J_meV": -42.5}, {"pair": "Mn1–Mn2", "distance_Å": 3.23, "neighbours": 1, "spins": "parallel", "J_meV": -17.5}, {"pair": "Mn1–Mn2", "distance_Å": 4.95, "neighbours": 1, "spins": "parallel", "J_meV": -16.8}, {"pair": "Mn2–Mn2", "distance_Å": 3.08, "neighbours": 2, "spins": "opposed", "J_meV": -56.5}, {"pair": "Mn2–Mn2", "distance_Å": 4.39, "neighbours": 2, "spins": "parallel", "J_meV": -19.5}, {"pair": "Mn2–Mn2", "distance_Å": 8.78, "neighbours": 2, "spins": "parallel", "J_meV": 2.5}, {"pair": "Mn2–Mn2", "distance_Å": 8.78, "neighbours": 4, "spins": "parallel", "J_meV": -2.2}, {"pair": "Mn1–Mn1", "distance_Å": 3.64, "neighbours": 2, "spins": "opposed", "J_meV": -27.8}, {"pair": "Mn1–Mn1", "distance_Å": 5.5, "neighbours": 2, "spins": "opposed", "J_meV": -5.9}]}, "measured": ["Measured on CaMn2Bi2 (P-3m1): Néel temperature 150 K (by magnetic susceptibility and heat capacity, on a single crystal)."], "structure": {"cell": {"a": 7.609, "b": 4.389, "c": 7.949, "beta": 93.73}, "sites": [["Ca", "2e", 0.0162, 0.25, 0.2475], ["Mn", "2e", 0.4961, 0.25, 0.1825], ["Mn", "2e", 0.6205, 0.25, 0.579], ["Bi", "2e", 0.2603, 0.25, 0.6115], ["Bi", "2e", 0.7373, 0.25, 0.9193]], "relaxed_in": "r²SCAN", "starting_structure": "a calculated one from the Open Quantum Materials Database"}, "ground_state": {"method": "r²SCAN", "program": "dft", "energy_above_hull_meV_per_atom": 33, "magnetic_order": "antiferromagnetic"}, "notes_on_the_results": {"notes": ["In this calculation it is an insulator, with a gap of 0.17 eV. That is judged on a k-mesh, between whose points so narrow a gap may close.", "All of one atom's couplings add up to: Mn1 +103, Mn2 +116 meV. In such a sum each counts as positive where it favours this order. The model fades them out between 7 and 14 Å, and each sum is of the faded ones, though the chief couplings are given whole. In the model, parallel spins lie 185 meV per spin above this order, with the structure held.", "In the model this order is stable against every small turn, so no spiral, canting or other order lies lower.", "In one direction its order has next to no stiffness, since its layers or chains are hardly coupled or since couplings cancel, and a lone layer or chain of such spins never quite orders. So the Monte Carlo's figure is only an estimate: the temperature at which the order spreads across the finite sample that was simulated, or across one of its layers. Whether and where the real crystal orders would depend on its anisotropy and on quantum fluctuations, which are left out. Couplings that oppose this order cancel 44% of those that favour it. The Monte Carlo's figure is sensitive to errors in that share.", "The magnons are from linear spin-wave theory without anisotropy, and long waves travel at 15 km/s in the fastest direction and 2.6 in the slowest. But the long waves depend too much on distant couplings for that to be given as a value.", "The response is on a k-mesh of 120 points, with a smearing of 0.05 eV. The DFT code warned that this smearing is too wide for a gap on that mesh, so the couplings may be far from those at 0 K.", "For Cr, Mn, Fe and Ni, r²SCAN's couplings are usually too strong (judging by Alaei et al., arXiv:2504.15764). Classical spins order too low, which partly hides that in the temperature.", "The remaining notes are on the crystal's structure and ground state.", "The crystal lies 33 meV per atom above another structure of this formula, one from the Materials Project in space group P-3m1."]}, "run_times": {"this_property": ["r²SCAN single point (10 atoms, 54 k-points, spin-polarised, light settings): 17 s on 4 vCPUs (AMD EPYC).", "r²SCAN single point with exchange couplings (10 atoms, 120 k-points, spin-polarised): 9.2 min on 16 vCPUs (Intel Xeon).", "UppASD, classical Heisenberg Monte Carlo temperature scan with the model's ground state and spin waves (4 spins and 332 couplings per cell, supercells of some thousands of spins): 3.0 min on 2 vCPUs (AMD EPYC).", "Together these used 2.6 vCPU-hours."]}}